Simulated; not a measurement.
{"formula": "Co3RhAs4", "space_group": "Pm", "property": "band gap", "method": {"name": "HSE06, without phonons or spin–orbit coupling", "program": "dft", "known_error": "In our tests HSE06 closed several narrow gaps, of up to 0.3 eV, and an optical one of 0.75 eV. A zero can also be false where the real crystal has a lower symmetry."}, "notes": ["The run keeps the crystal's symmetry, so it could miss a gap that needs orbitals or charges to order.", "The remaining notes are on the crystal's structure and ground state.", "r²SCAN puts the magnetic metals Cr, Fe and Co too low in energy beside many of their compounds, so one that has been made can seem unstable, most of all where that element is among its competing phases.", "r²SCAN can give a metal moments that are too large, or that the real one lacks, and can choose the wrong order."], "caution": "Some of these results are doubtful; see the notes after them.", "values": {"band_gap_eV": 0.0, "sizes_of_the_largest_moments_within_atomic_spheres_μB": {"Co": 1.59}}, "structure": {"cell": {"a": 5.329, "b": 3.501, "c": 5.95, "beta": 90.15}, "sites": [["Co", "1a", 0, 0, 0], ["Co", "1a", 0.4965, 0, 0.9156], ["Co", "1b", 0.4958, 0.5, 0.5115], ["Rh", "1b", 0.9955, 0.5, 0.4088], ["As", "1a", 0.3117, 0, 0.2885], ["As", "1a", 0.7846, 0, 0.6325], ["As", "1b", 0.2059, 0.5, 0.8004], ["As", "1b", 0.6952, 0.5, 0.1117]], "relaxed_in": "r²SCAN", "starting_structure": "a calculated one from the Open Quantum Materials Database"}, "ground_state": {"method": "r²SCAN", "program": "dft", "energy_above_hull_meV_per_atom": 56, "band_gap_eV": 0.0, "magnetic_order": "ferromagnetic"}, "notes_on_the_results": {"notes": ["Neither spin has a gap at the Fermi level in HSE06.", "HSE06's result is from a start with a U on the d or f orbitals (but none in the result), which ends 5 meV per atom below the usual start, with no atom moved.", "The moments change markedly in HSE06: one on Co is 1.59 μB, against 0.31 μB in r²SCAN.", "In a metal a hybrid usually overstates the moments of d electrons, so the larger moment needn't be the right one.", "HSE06's run for the gap ends with other moments than the ground state's: the net moment per formula unit goes from 1.37 to 2.17 μB and some moments are opposed to the others."]}, "run_times": {"this_property": ["HSE06 single point with band energies, 2 runs (8 atoms, 144 k-points, bands at 8 k-points, spin-polarised): 9.1 to 13 min each on 16 vCPUs (AMD EPYC).", "HSE06 single point (8 atoms, 144 k-points, spin-polarised): 5.9 min on 16 vCPUs (AMD EPYC).", "Together these used 7.4 vCPU-hours."]}}